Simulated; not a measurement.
{"formula": "KC6O3NH2Cl2", "space_group": "P-1", "property": "barrier to an ion's migration", "of": {"ion": "K", "charge": 1, "mechanism": "vacancy", "path": "the easiest"}, "method": {"name": "HSE06 in a supercell, on paths from nudged elastic bands in the learned potential PET-MAD", "program": "The DFT code, with UPET 0.3.1 and ASE 3.30 for the paths", "known_error": "In our tests on 21 barriers of charged defects in insulators, nearly all of them vacancies, HSE06 missed the measured one by 0.16 eV on average and was too low in 17, where r²SCAN missed by 0.13 eV."}, "notes": ["The barrier is the least energy, above the lowest form of one isolated vacancy, at which the hops that were found join into an endless path. The energy to make the vacancy, its binding to other defects, and zero-point motion are left out.", "The supercell has 120 atoms and repeats every 9.7 Å, with the crystal's lattice held. The vacancy is made by removing K⁺, against a uniform background charge, so no polaron goes with it. The lattice is r²SCAN+rVV10's, and HSE06's own could give another barrier. Nothing is added to HSE06 for the dispersion forces that the ground state's method has. The potential has no notion of charge, so its own energies may be those of another charge.", "The potential's own figures and the size corrections come from structures that the learned potential PET-MAD relaxed and DFT didn't. The potential was trained on r²SCAN, and has no notion of charge.", "Each energy has its own size correction, for the strain between the defect and its periodic copies, which the potential finds in a cell of 240 atoms.", "HSE06 samples the supercell's whole zone with one special k-point.", "The search follows a limited number of forms and hops, and can miss a lower path.", "Fixed settings of the search for hops, unless a run says otherwise: BFGS relaxes the defect's forms to 0.015 eV/Å or for 150 steps, whichever comes first. Each hop is first relaxed halfway along, in up to 5 of the roomiest ways past the atoms in between. Only hops that may bear on a barrier, and a few more, get a band, by one of those ways. Another way gets one only if its middle lies below that band's top, so a lower way can be missed. A band starts with 5 to 9 images between its ends, and has springs of 1 eV/Å² and the improved tangent. FIRE moves it to 0.3 eV/Å or for 25 steps, and then, with its top image climbing and looser limits for the others, to 0.04 eV/Å or for 80 steps. A band that passes a resting place is split there. A top image that hasn't settled is then moved on its own, by BFGS. A hop is given up if its ends relax to other places, if over 0.12 eV/Å is left on its top image, or if an atom jumps over 2.2 Å between images. In a larger cell BFGS relaxes each form and saddle to 0.01 eV/Å or for 110 steps, with a saddle kept from moving along its unstable mode, or along its band if none is found. It counts as lost there if its fastest atom's distance to one of its 4 nearest neighbours changes by over 0.3 Å. Any band still running 120 minutes into the search is stopped, and so is any relaxation at 180 minutes.", "Fixed settings of the denser bands in PET-MAD: up to 12 hops that still have no saddle, and may decide the easiest path or the barrier that was asked for, get such bands from two starts, and keep the lower. Those have 7 to 35 images between their ends, whatever number the run has set, and springs of 5 eV/Å². FIRE moves them whole for up to 250 steps, and only then do their top images climb, by BFGS. They are given up 220 minutes into the search, and in this potential the search's other two limits on time are 180 minutes longer than usual.", "Fixed settings of DFT's correction of a hop: it takes up to 10 quasi-Newton steps, which start from the potential's force constants and move no atom over 0.2 Å. They end once the next is predicted to change the energy by under 0.02 eV, or 0.06 after the last that is allowed, and that change is added. A saddle whose first forces reach 0.15 eV/Å (rms) is also tested by a step off it, if any step is left. HSE06 takes its own such steps after the semilocal functional's, from that one's geometry and force constants wherever it has settled the cell.", "The remaining notes are on the crystal's structure and ground state.", "The gap in r²SCAN+rVV10 is typically 20 to 30% too narrow, by our tests."], "caution": "Some of these results are doubtful; see the notes after them.", "values": {"barrier_eV": 0.35, "path_crosses_the_crystal": "along b", "hops_calculated_in_DFT": [{"between": "two K sites", "length_Å": 4.19, "saddle_above_the_lowest_form_eV": 0.12}, {"between": "two K sites", "length_Å": 3.56, "saddle_above_the_lowest_form_eV": 0.35}], "neighbours_of_the_moving_ion": {"at_the_limiting_saddle": "4 O at 2.46 to 2.73 Å and 2 N at 3.28 Å", "nearest_other_atom_there": "O at 3.34 Å", "nearest_O_there_had_they_not_moved": "2.07 to 2.36 Å", "nearest_O_when_it_is_on_its_lattice_site": "6 at 2.66 to 2.76 Å"}, "size_correction_in_the_barrier_eV": 0.0, "by_the_learned_potential_alone": {"barrier_eV": 0.52, "energies_along_the_limiting_hop_without_size_correction_eV": [0.0, 0.1, 0.33, 0.52, 0.35, 0.1, 0.0], "limiting_hop_bows_by_Å": 0.0}}, "structure": {"cell": {"a": 4.321, "b": 6.66, "c": 14.718, "alpha": 88.63, "beta": 81.11, "gamma": 77.17}, "sites": [["K", "2i", 0.1753, 0.2, 0.4474], ["C", "2i", 0.1415, 0.9765, 0.7765], ["C", "2i", 0.1683, 0.0343, 0.8629], ["C", "2i", 0.2543, 0.0741, 0.693], ["C", "2i", 0.3163, 0.1984, 0.8734], ["C", "2i", 0.4188, 0.2339, 0.7097], ["C", "2i", 0.4423, 0.2959, 0.7987], ["O", "2i", 0.2116, 0.0173, 0.6156], ["O", "2i", 0.2809, 0.5346, 0.3474], ["O", "2i", 0.4221, 0.7211, 0.4452], ["N", "2i", 0.4245, 0.6689, 0.364], ["H", "2i", 0.0773, 0.9535, 0.9222], ["H", "2i", 0.4357, 0.5819, 0.1937], ["Cl", "2i", -0.0301, 0.7699, 0.7631], ["Cl", "2i", 0.3469, 0.272, 0.9832]], "relaxed_in": "r²SCAN+rVV10", "starting_structure": "a measured one from the Crystallography Open Database"}, "ground_state": {"method": "r²SCAN+rVV10", "program": "dft", "energy_above_hull_meV_per_atom": 484, "magnetic_order": "none"}, "notes_on_the_results": {"notes": ["For comparison, r²SCAN+rVV10 by the DFT code puts the limiting saddle 0.42 eV above the same form of the vacancy, with the same correction for the cell's size, where HSE06 has 0.35. r²SCAN+rVV10's forces were already small for the vacancy, which it left as the potential had relaxed it.", "On the vacancy as the potential had relaxed it, HSE06 found forces of 0.43 eV/Å (rms), and took 2 steps, which moved atoms by up to 0.11 Å. On the saddle as r²SCAN+rVV10 had relaxed it, HSE06 found forces of 0.46 eV/Å (rms), and took 2 steps, which moved atoms by up to 0.10 Å.", "Of 5 candidate hops, the potential has a finished band for 4. With no correction for the cell's size, it has the limiting hop's top at 0.52 eV. The lowest hops that this calculation left to the potential are one of 4.32 Å along a, with its top at 0.76 eV; one of 3.90 Å, at 0.88 eV. Those with no finished band include one of 5.73 Å, whose roughly relaxed middle lies at 1.83 eV.", "To the potential this lattice is squeezed, with a mean pressure of 0.8 GPa, which can shift its own values.", "In the supercell the potential has 0.52 eV for the saddle that limits its own easiest path, and on the same structures, with no atom moved, a second potential, PET-OMat, has 0.41 eV.", "The remaining notes are on the crystal's structure and ground state.", "Its volume ends 7% smaller than in the measured structure from which it began. The calculation leaves out thermal and zero-point expansion."]}, "run_times": {"this_property": ["HSE06 single point, 12 runs: from 26 s (30 atoms, 18 k-points) to 86 s (119 atoms, 1 k-point, charged cell) on 16 vCPUs (AMD EPYC), summing to 13 min.", "r²SCAN+rVV10 single point, 6 runs: from 6 s (30 atoms, 18 k-points) to 13 s (119 atoms, 1 k-point, charged cell) on 16 vCPUs (AMD EPYC), summing to 64 s.", "The learned potential PET-MAD, relaxations and nudged elastic bands for a vacancy's hops, then single points of the smaller cell in PET-OMat (119 atoms, at least 4 paths, minima and saddles relaxed again with 239 atoms): 13 min on 16 vCPUs (AMD EPYC).", "The learned potential PET-MAD, finite-difference Hessian to precondition DFT's steps, 3 runs (119 atoms): 3.2 to 3.3 min each on 4 vCPUs (AMD EPYC), summing to 9.7 min.", "Together these used 8.0 vCPU-hours."]}}